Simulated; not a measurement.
{"fragment": "CH3CHNHCH3", "formula": "C3H8N", "face": "Ru(0001)", "about": "Part of a network of reactions for the thermal atomic layer deposition of Ru on itself. The slab was cut from the crystal at rev-vdW-DF2's lattice (a = 2.711, c = 4.276 Å), and is 6.4 Å thick, with its lowest 50% of atoms held. In rev-vdW-DF2's tests of this slab with Cl, CO and an adatom, a finer k-mesh than the energies' moved an energy of adsorption by up to 0.01 eV (0.5%), a wider cell (where the site was the same) by 0.01 eV (0.6%), and more held layers by 0.07 eV (3.3%), where the percentages are of those energies' mean size.", "method": "Plane-wave PAW DFT. rev-vdW-DF2 made the structures and vibrations, from starts that learned potentials proposed, and r²SCAN+rVV10, optB88-vdW and RPBE are single points on those structures. optB88-vdW is close kin to rev-vdW-DF2, so their agreement shows little, and RPBE has no dispersion, so it binds large fragments too weakly. A star marks what is adsorbed. Each fragment is alone in its cell on a clean face, where a film that grows is crowded and rough. Energies are electronic, with no zero-point energy unless they say so. The slab is Ru64, with its lowest 32 atoms held, in a cell of 1.02 nm² by 22.5 Å, with a dipole correction. Its k-mesh is 2×2 shifted for structures and 3×3 shifted for energies, which are extrapolated from a Gaussian smearing of 0.2 eV. Each energy had a search for lower electronic states. rev-vdW-DF2's also tested for a magnet, and the other methods have spin only where it found one. Free molecules and solids were relaxed in rev-vdW-DF2 too, in cells and meshes of their own, and each method has one cutoff for them and the slab. Atoms count as bonded within 1.22 times the sum of their covalent radii plus 0.1 Å, and hollows of different stacking aren't told apart. Wavenumbers are with the slab held still, so by the reduced mass the stretch of a bond to one of its atoms is too low, by up to about half where that atom is much the lighter.", "search": "The learned potential PET-MAD relaxed 56 starts, which were made by docking it at random sites. It then tried 32 changes to the lowest. Another learned potential relaxed 96 more starts. DFT relaxed 5 of the proposed structures.", "known_errors": ["Against 9 binding energies of H, O and small molecules on Ru, Rh and Ir, derived from measurements, the mean absolute error was 0.33 eV (29% of the mean size) in rev-vdW-DF2, 0.49 (43%) in r²SCAN+rVV10, 0.33 (29%) in optB88-vdW and 0.29 (25%) in RPBE. In rev-vdW-DF2, all of them were too strong. RPBE's error is mostly that of NH₃ and two alkanes, which it binds too weakly or not at all. In rev-vdW-DF2, 7 differences between them of over 0.2 eV (0.61 on average) were 25% off, and 100% had the right sign. So rev-vdW-DF2 missed our pass mark (0.2 eV and 25%, with differences under 50% off and 85% right in sign). Trends between faces are barely tested. No measured case had a halogen, a precursor or a large ligand, or was on Mo or a compound.", "A random 75 early fragments were searched again, about three times as hard and from another seed. In rev-vdW-DF2 that found a state over 0.1 eV lower (3% of a mean formation energy) in 6 of them, by at most 0.8 eV. The larger ones among them had had about 50 to 65 starts on PET-MAD, where later ones have 112."], "formation_energy_eV": {"reaction": "3 CH4(g) + NH3(g) → CH3CHNHCH3* + 3.5 H2(g)", "rev-vdW-DF2": 1.28, "r²SCAN+rVV10": 1.41, "optB88-vdW": 1.32, "RPBE": 3.01, "range": "1.73 eV, 99% of their mean size (0.13 eV without RPBE)", "signs": "agree"}, "in_rev-vdW-DF2": {"bonded": "C to 2 Ru; H to 1 Ru; N to 1 Ru", "bonds_to_the_slab_Å": {"C5–Ru(s)": [2.17, 2.5], "H6–Ru(s)": [1.98], "N7–Ru(s)": [2.17]}, "own_bonds_Å": {"C1–C5": 1.53, "C5–H6": 1.16, "C5–N7": 1.49, "N7–C9": 1.48}, "bader_charge_e": -0.14, "bader_charges_e": {"C1": 0.02, "C5": 0.08, "N7": -0.95, "C9": 0.29}, "work_function_eV": {"clean": 5.3, "with_it": 4.25}, "d_band_centre_of_the_bonded_atoms_when_clean_eV": -1.46, "largest_move_of_a_slab_atom_Å": 0.09, "wavenumbers_cm-1": "85 93 124 188 219 230 239 293 318 480 542 785 908 960 975 1020 1029 1097 1126 1186 1322 1344 1370 1387 1420 1423 1426 1438 2357 2902 2920 2981 2990 3014 3026 3307", "poses_and_their_eV_above_it_on_the_structures_mesh": [["C to 2 Ru; H to 1 Ru; N to 1 Ru", 0.0], ["C to 2 Ru; H to 1 Ru; N to 1 Ru", 0.08], ["C to 1 Ru; N to 1 Ru", 0.2]], "structure_Å": "C1 0.00 0.00 3.09; H2 -0.33 1.05 3.18; H3 -0.90 -0.61 2.92; H4 0.46 -0.32 4.04; C5 0.97 -0.16 1.92; H6 1.26 -1.28 1.94; N7 2.27 0.54 2.11; H8 2.08 1.51 2.38; C9 3.21 -0.07 3.08; H10 3.45 -1.09 2.75; H11 2.76 -0.11 4.09; H12 4.13 0.52 3.10; Ru(s) 1.40 -1.72 0.01; Ru(s) 0.12 0.59 0.07; Ru(s) 2.80 0.65 0.02"}, "run_times": ["a search for a fragment's poses with the learned potential PET-MAD (76 atoms): 199 s on 16 vCPUs (AMD EPYC).", "relaxations with a learned potential, and not DFT (76 atoms): 12 s on one shared H100.", "rev-vdW-DF2 relaxation of a slab, 6 runs (64 to 76 atoms): 29 to 134 s each on 16 vCPUs (AMD EPYC).", "rev-vdW-DF2 single point on a slab, with a search for lower electronic states, 3 runs (64 to 76 atoms): 16 to 310 s each on 16 vCPUs (AMD EPYC).", "r²SCAN+rVV10 single point on a slab, with a search for lower electronic states, 2 runs (64 to 76 atoms): 118 to 130 s each on 16 vCPUs (AMD EPYC).", "optB88-vdW single point on a slab, with a search for lower electronic states, 2 runs (64 to 76 atoms): 32 to 44 s each on 16 vCPUs (AMD EPYC).", "RPBE single point on a slab, with a search for lower electronic states, 2 runs (64 to 76 atoms): 24 to 35 s each on 16 vCPUs (AMD EPYC).", "rev-vdW-DF2 force constants of an adsorbate by finite differences in the DFT code, 2 runs (76 atoms): 425 to 559 s each on 16 vCPUs (AMD EPYC)."]}